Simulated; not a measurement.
{"formula": "K3HoSi3O9", "space_group": "Pmn2_1", "property": "band gap", "method": {"name": "HSE06, without phonons or spin–orbit coupling", "program": "our DFT code", "known_error": "In our tests on crystals other than halides to which it gave 4 to 6 eV, HSE06 missed 14 measured band gaps by 0.4 eV on average, nearly always too narrow, and 28 edges of absorption by as much, either way."}, "notes": ["Real 4f levels can lie within the gap, and absorb light below it.", "The remaining notes are on the crystal's structure and ground state.", "Ho is calculated as trivalent, with its 4f electrons held in the core, so their moment and levels are left out. Its PAW file is pslibrary's, regenerated with an added f projector that was set by agreement with VASP."], "caution": "The crystal's structure or ground state is in some doubt; see the notes after the results.", "structure": {"cell": {"a": 13.83, "b": 5.811, "c": 12.822}, "sites": [["K", "2a", 0, 0.1621, 0], ["K", "2a", 0, 0.2214, 0.2577], ["K", "2a", 0, 0.8081, 0.7142], ["K", "2a", 0, 0.8118, 0.4642], ["K", "4b", 0.2086, 0.343, 0.776], ["Ho", "4b", 0.2401, 0.8341, 0.6113], ["Si", "4b", 0.1099, 0.3138, 0.5198], ["Si", "4b", 0.115, 0.6646, 0.0913], ["Si", "4b", 0.215, 0.8356, 0.8985], ["O", "2a", 0, 0.3292, 0.4655], ["O", "2a", 0, 0.7257, 0.1016], ["O", "4b", 0.1167, 0.0842, 0.5885], ["O", "4b", 0.131, 0.5515, 0.5796], ["O", "4b", 0.1367, 0.6733, 0.9638], ["O", "4b", 0.1351, 0.408, 0.1329], ["O", "4b", 0.1691, 0.8667, 0.1528], ["O", "4b", 0.1775, 0.288, 0.4137], ["O", "4b", 0.1873, 0.8211, 0.7775], ["O", "4b", 0.2135, 0.0903, 0.9472]], "relaxed_in": "r²SCAN", "starting_structure": "a calculated one from the Materials Project"}, "values": {"band_gap_eV": 5.49, "gap_type": "direct", "valence_top_at": "Γ", "conduction_bottom_at": "Γ", "least_direct_gap_eV": 5.49}, "ground_state": {"method": "r²SCAN", "program": "our DFT code", "energy_above_hull_meV_per_atom": 7, "band_gap_eV": 4.54, "magnetic_order_without_4f_moments": "none"}, "notes_on_the_results": {"notes": ["The remaining notes are on the crystal's structure and ground state.", "Learned potentials relaxed some other structures of this formula and put them higher, and DFT didn't calculate them, so one may still be lower."]}, "run_times": {"this_property": ["Our DFT code, HSE06 single point with band energies (64 atoms, 6 k-points, bands at 6 k-points): 8.9 min on 32 vCPUs (AMD EPYC)."]}}